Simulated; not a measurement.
{"formula": "RbScCr2O8", "space_group": "P-3m1", "property": "spin–orbit splittings at the band edges", "method": {"name": "r²SCAN with spin–orbit coupling", "program": "dft", "known_error": "In our tests on 11 semiconductors with no atom heavier than tellurium, r²SCAN's split-off energies were typically 5% under the measured ones (in Carrier and Wei, arXiv:cond-mat/0403409), while its gaps are usually too narrow, and its spin splittings have had only one test against measurement (Sakano et al., arXiv:1205.3005)."}, "notes": ["The bands, and so the gap, were made self-consistent with spin–orbit coupling, with no atom moved.", "The crystal has an inversion, which with time reversal keeps every level twofold, so no band's spins are split.", "The remaining notes are on the crystal's structure and ground state.", "In a chromate or an alkali metal's vanadate, the gap in r²SCAN can be too wide, as four were by 15 to 23% in our tests."], "structure": {"cell": {"a": 5.569, "c": 7.638}, "sites": [["Rb", "1a", 0, 0, 0], ["Sc", "1b", 0, 0, 0.5], ["Cr", "2d", "1/3", "2/3", 0.2643], ["O", "2d", "1/3", "2/3", 0.0555], ["O", "6i", 0.1713, 0.8287, 0.3342]], "relaxed_in": "r²SCAN", "starting_structure": "a calculated one from the Materials Cloud three-dimensional crystals database, as copied in the data set Massive Atomic Diversity"}, "values": {"r²SCAN_gap_without_the_coupling_eV": 2.64, "r²SCAN_gap_with_the_coupling_eV": 2.63, "valence_top_at": "Γ", "conduction_bottom_at": "Γ", "valence_spin_splitting_meV": 0, "valence_spin_splitting_coefficient_α_eV_Å": 0, "conduction_spin_splitting_meV": 0, "conduction_spin_splitting_coefficient_α_eV_Å": 0}, "ground_state": {"method": "r²SCAN", "program": "dft", "energy_above_hull_meV_per_atom": 0, "magnetic_order": "none"}, "notes_on_the_results": {"notes": ["Without the coupling, neither edge is a threefold level that lies clear of the other bands, so no split-off energy is given."]}, "run_times": {"this_property": ["r²SCAN+SOC single point with band energies (12 atoms, 48 k-points, with a search for the band edges over many further k-points): 8 s on 16 vCPUs (AMD EPYC)."]}}